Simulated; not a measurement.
{"formula": "Zr3Al5", "space_group": "Cmcm", "property": "relaxed structure and formation energy", "method": {"name": "r²SCAN", "program": "dft", "known_error": "On alloys and other crystals with few anions or none in our tests, it missed measured formation enthalpies by 0.05 eV per atom and volumes by 1.5% on average. Its competing phases and elements may have used any of our builds. Put on one zero, their energies agreed within 0.13 meV per atom in nine of ten, but about one magnetic run in fifty ended in another state."}, "notes": ["A learned potential took the relaxation's first steps, and DFT finished it. No distortion of lower symmetry was looked for, except any that an order of spins or orbitals brings, so the crystal may be unstable against one.", "The hull is built from a list of measured and predicted phases of these elements, in the same method. Most of those were relaxed by a learned potential and then loosely by DFT, which in a few left the potential's cell as it was.", "In our tests the cohesive energies of 22 transition metals missed by 0.4 eV per atom on average, and a compound carries its elements' errors in proportion.", "The states at the Fermi level are averaged over about 0.1 eV.", "A label such as Zr1 counts that element's sites, in the structure's order.", "The formation energy is relative to ω-Zr (lower in r²SCAN than its usual form) and fcc Al."], "caution": "Some of these results are doubtful; see the notes after them.", "values": {"formation_energy_eV_per_atom": -0.56, "energy_above_hull_meV_per_atom": 31, "cohesive_energy_eV_per_atom": 4.94, "band_gap_eV": 0.0, "states_at_fermi_level_per_eV_per_atom": 0.33, "unenhanced_sommerfeld_coefficient_mJ_per_K2_per_mol_of_atoms": 0.78, "density_g_per_cm3": 4.63, "volume_Å3_per_atom": 18.3, "magnetic_order": "none", "dimensions_of_bonding": 3, "is_polar": false, "nearest_neighbours_Å": {"Al–Al": 2.64, "Zr–Al": 2.74}, "neighbours": {"Zr1": "9 Al at 2.74 to 3.06 Å and 4 Zr at 3.61 Å", "Zr2": "10 Al at 2.85 to 3.09 Å and 5 Zr (2 at 3.61, 2 at 3.64 and 1 at 3.69 Å)", "Al1": "6 Al (2 at 2.71, 2 at 2.82 and 2 at 3.05 Å) and 5 Zr (1 at 2.74 and 4 at 2.95 Å)", "Al2": "4 Al (2 at 2.64, 1 at 2.78 and 1 at 2.82 Å) and 6 Zr at 2.79 to 2.97 Å", "Al3": "4 Al (2 at 2.64, 1 at 2.71 and 1 at 3.05 Å) and 6 Zr at 2.83 to 3.09 Å"}, "lowest_mixture_of_other_formulas": [{"formula": "ZrAl2", "space_group": "P6_3/mmc", "share_of_atoms": 0.675, "formation_energy_eV_per_atom": -0.607, "structure_is_from": "the Materials Project"}, {"formula": "Zr6Al7", "space_group": "R-3m", "share_of_atoms": 0.325, "formation_energy_eV_per_atom": -0.558, "structure_is_by_analogy": true}], "energy_above_that_mixture_meV_per_atom": 31}, "structure": {"cell": {"a": 8.933, "b": 7.119, "c": 9.21}, "sites": [["Zr", "4c", 0, 0.1303, 0.25], ["Zr", "8e", 0.2936, 0, 0], ["Al", "4c", 0, 0.5158, 0.25], ["Al", "8f", 0, 0.1845, 0.5497], ["Al", "8g", 0.2098, 0.7897, 0.25]], "relaxed_in": "r²SCAN", "before_relaxation": {"source": "a guess, made by putting other elements into another crystal's structure, and relaxing or resizing it with learned potentials", "space_group": "Cmcm", "cell": {"a": 8.929, "b": 7.089, "c": 9.243}, "sites": [["Zr", "4c", 0, 0.1338, 0.25], ["Zr", "8e", 0.2953, 0, 0], ["Al", "4c", 0, 0.5216, 0.25], ["Al", "8f", 0, 0.1819, 0.5511], ["Al", "8g", 0.2096, 0.7921, 0.25]]}}, "notes_on_the_results": {"notes": ["Learned potentials relaxed some other structures of this formula and put them higher, and DFT didn't calculate them, so one may still be lower. The nearest is in space group Pmmm, and is estimated to lie about 40 meV per atom higher.", "The relaxed crystal is itself among the listed phases, one built by analogy with a form of Zr₃Ga₅.", "No lower state came from starting with parallel spins."]}, "run_times": {"relaxation_and_ground_state": ["The learned potential PET-MAD, first guess at the structure, which DFT may not use (16 atoms): 13 s on 4 vCPUs (Intel Xeon).", "r²SCAN single point, 2 runs (16 atoms): 11 s (108 k-points, light settings) and 14 s (32 k-points, spin-polarised) on 4 vCPUs (AMD EPYC).", "r²SCAN single point, 3 runs (16 atoms): from 8 s (108 k-points, spin-polarised, light settings) to 11 s (294 k-points) on 16 vCPUs (AMD EPYC), summing to 27 s.", "r²SCAN relaxation (16 atoms, 144 k-points, 5 steps): 11 s on 16 vCPUs (AMD EPYC).", "r²SCAN single point with band energies (16 atoms, 144 k-points, bands at 140 k-points): 11 s on 16 vCPUs (AMD EPYC).", "Together these used 16 vCPU-minutes."]}}